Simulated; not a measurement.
{"formula": "Sr2ScO3Cl", "space_group": "P4/nmm", "property": "quasiparticle band gap", "method": {"name": "G₀W₀ from r²SCAN, without phonons or spin–orbit coupling, but for the values that name the coupling", "program": "dft", "known_error": "In our tests on 25 oxides such as SnO₂, CaO and LaAlO₃, G₀W₀ from r²SCAN missed 12 measured band gaps by 0.4 eV on average, either way, and lay 0.3 above 13 edges of absorption."}, "notes": ["For the gap with spin–orbit coupling, each band edge is moved as the coupling moves it in r²SCAN.", "Excitons absorb light below this gap: by some tens of meV in a covalent semiconductor, by up to several tenths of an eV in an oxide, and by 1 to 4 eV where molecular ions or separate groups, such as NO₂⁻ or VO₄³⁻, hold them.", "The DFT code gives the quasiparticle levels, and our own scripts extrapolate them in plane waves and k-points and interpolate them onto a denser mesh of k-points."], "structure": {"origin_choice": 2, "cell": {"a": 4.08, "c": 14.119}, "sites": [["Sr", "2c", 0.25, 0.25, 0.0958], ["Sr", "2c", 0.25, 0.25, 0.3474], ["Sc", "2c", 0.25, 0.25, 0.7863], ["O", "2c", 0.25, 0.25, 0.926], ["O", "4f", 0.75, 0.25, 0.2366], ["Cl", "2c", 0.25, 0.25, 0.5753]], "relaxed_in": "r²SCAN", "starting_structure": "a calculated one from the Open Quantum Materials Database"}, "values": {"band_gap_eV": 6.08, "gap_type": "indirect", "valence_top_at": "M", "conduction_bottom_at": "Γ", "least_direct_gap_eV": 6.39, "least_direct_gap_at": "Γ", "numerical_error_eV": 0.1, "quasiparticle_weight_at_valence_top": 0.77, "quasiparticle_weight_at_conduction_bottom": 0.85, "gap_between_the_same_states_in_r²SCAN_eV": 4.61, "gap_between_the_same_states_with_bare_exchange_eV": 13.5, "band_gap_with_spin_orbit_eV": 6.08, "least_direct_gap_with_spin_orbit_eV": 6.38}, "ground_state": {"method": "r²SCAN", "program": "dft", "energy_above_hull_meV_per_atom": 0, "band_gap_eV": 4.61, "magnetic_order": "none"}, "notes_on_the_results": {"notes": ["On 100 k-points, with the screening and the empty bands cut off at 100 eV, G₀W₀'s gap is an unconverged 5.47 eV. Extrapolating the mesh, from 36 and 100 points, changes that by 0.00 eV. Extrapolating the basis, by runs with harder PAW files and cutoffs of up to 260 eV on a coarser mesh, and by a remainder that is fitted to higher cutoffs in small cells, changes it by +0.61 eV. The numerical error is about ±0.10 eV, mostly from the basis.", "Spin–orbit coupling changes r²SCAN's gap by under 0.02 eV."]}, "run_times": {"this_property": ["G₀W₀@r²SCAN quasiparticle energies with their ground state, 4 runs (14 atoms): from 11 s (4 k-points, 590 bands, 100 eV screening cutoff) to 42 s (4 k-points, 1,187 bands, 165 eV screening cutoff) on 4 vCPUs (AMD EPYC), summing to 99 s.", "G₀W₀@r²SCAN quasiparticle energies with their ground state, 2 runs (14 atoms): 34 s (4 k-points, 2,293 bands, 260 eV screening cutoff) and 35 s (36 k-points, 590 bands, 100 eV screening cutoff) on 16 vCPUs.", "G₀W₀@r²SCAN quasiparticle energies with their ground state (14 atoms, 100 k-points, 590 bands, 100 eV screening cutoff): 27 s on 60 vCPUs (AMD EPYC).", "r²SCAN single point with band energies, 3 runs (14 atoms, 36 k-points): from 4 s (bands at 1 k-point) to 9 s (bands at 20 k-points) on 4 vCPUs (AMD EPYC), summing to 19 s.", "r²SCAN+SOC single point with band energies (14 atoms, 36 k-points, with a search for the band edges over many further k-points): 11 s on 16 vCPUs (AMD EPYC).", "Together these used 56 vCPU-minutes."]}}